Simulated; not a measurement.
{"formula": "LaIr4Ge2", "space_group": "P4_2/mnm", "property": "plasma frequency and Fermi velocity", "method": {"name": "r²SCAN", "program": "The DFT code and BoltzTraP2 26.3.1", "known_error": "In our tests on 28 metals, its plasma frequencies missed the measured ones by 13% in the median and were mostly too high, most of all in the magnets Fe and FeSn, at 1.7 and 2.6 times the measured."}, "notes": ["BoltzTraP2 interpolated the bands from 100 irreducible k-points. The sums over the Fermi surface are at 300 K, without spin–orbit coupling. The plasma frequency is Drude's, unscreened. All electrons are taken to have one mean free path λ, which isn't calculated. Correlations that make electrons heavier are left out."], "values": {"plasma_frequency_eV": 2.94, "rms_fermi_velocity_1e5_m_per_s": 3.64, "resistivity_times_mean_free_path_1e-16_ohm_m2": 24.8, "lowest_plasma_frequency_eV": 2.66, "highest_plasma_frequency_eV": 3.41, "resistivity_times_mean_free_path_along_best_axis_1e-16_ohm_m2": 17.9, "resistivity_times_mean_free_path_along_worst_axis_1e-16_ohm_m2": 30.7}, "structure": {"cell": {"a": 7.795, "c": 3.927}, "sites": [["La", "2a", 0, 0, 0], ["Ir", "8i", 0.1544, 0.577, 0], ["Ge", "4f", 0.2734, 0.2734, 0]], "relaxed_in": "r²SCAN", "starting_structure": "a calculated one from the Alexandria database"}, "ground_state": {"method": "r²SCAN", "program": "dft", "energy_above_hull_meV_per_atom": 40, "magnetic_order": "none"}, "notes_on_the_results": {"notes": ["The plasma frequency is 2.66 eV in the ab plane and 3.41 along c, with a root mean square of 2.94. On their own k-mesh, these sums have 0.42 states per eV and atom at the Fermi level.", "The resistivity times λ is 30.7 × 10⁻¹⁶ Ω m² in the ab plane and 17.9 along c, with a harmonic mean of 24.8."]}, "run_times": {"this_property": ["r²SCAN single point with band energies (14 atoms, 180 k-points, bands at 42 k-points): 56 s on 4 vCPUs (Intel Xeon).", "r²SCAN single point with band energies, 2 runs (14 atoms, 180 k-points): 10 s (bands at 100 k-points) and 46 s (bands at 320 k-points) on 16 vCPUs.", "BoltzTraP2, band interpolation and Boltzmann transport, 2 runs (14 atoms, 8 bands): 3 s (42 irreducible k-points) and 4 s (100 irreducible k-points) on 4 vCPUs (AMD EPYC).", "Together these used 19 vCPU-minutes."]}}